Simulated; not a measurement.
{"material": "amorphous SiO₂/largely crystalline HfO₂ with an oxide layer of 75% Dy and 25% Ce", "family": "dipole layers between amorphous silica and largely crystalline hafnia", "design": {"dopant": "Ce", "codopant": "Dy", "share": 75}, "added_cations_1e14_per_cm2": {"Ce": 1.81, "Dy": 5.44}, "method": "Learned potentials made this structure. NEP89 quenched the two films, and PET-MAD relaxed them, and then, with every mass set to 25 u, melted the middle of the stack at 5000 K, held it at 3200 K for 4.5 ps, cooled it to 1400 K in 9 ps and then to 100 K, and relaxed it. r²SCAN in our DFT code at 500 eV (PAW, Γ point, dipole correction) then relaxed it for up to 12 steps, towards 0.12 eV/Å. Atoms tagged 0 stayed where the potentials put them, and those tagged 2 moved as one body. The undoped stacks' and crystalline oxides' values were calculated beforehand in our DFT code, with the same PAW files. A threshold shift is the vacuum step of a blank, which is the same stack with a layer of HfO₂, less this stack's. The learned potential is poor for open 4f shells, so it melted Y in place of Dy, and only the DFT relaxation tells the two apart. There Dy is trivalent, with its 4f electrons held in the core, so their levels are left out of the gap.", "check_against_measurements": "This method missed its check: for six elements, differences between mean shifts were 0.32 V off, where 0.25 was allowed and predicting no change gives 0.44. That supports a large change's direction, and not its size. The other quantities are unchecked. No measured shift was compared for Ce. Measured with Dy alone, in other stacks: about −0.25 V from a 1 nm cap, of which an unknown share reached the interface (Van Elshocht et al., Journal of Vacuum Science and Technology B 27, 209, 2009).", "limits": "There is no silicon channel, gate metal or fixed charge, and the layer was put at the interface by hand. The potentials have no explicit long-range electrostatics. PET-MAD's energies favour large dipoles more than r²SCAN's do, so it probably exaggerates differences between layers. The slab's free faces can set its gap. The melt's height is fixed by an assumed volume for each oxide, which the added thickness mostly repeats.", "note": "This is one small glass. Its step scatters from glass to glass by 0.6 to 1.2 V, depending on the layer, so only the mean of many is a prediction. A state's shares are as our DFT code divides it among the atoms, and another division would give other shares.", "caution": "Some of these results are doubtful; see the notes after them.", "zero_of_the_shifts": "The blank only adds HfO₂ to HfO₂, which should shift nothing, yet its vacuum step lies 0.26 ± 0.05 V from that of the stack with no layer, for an unknown cause. So the zero of these shifts is unsure by about that much, and those from the blank were mostly more negative than the measured ones.", "threshold_shift_of_all_cells_V": {"mean": -0.515, "standard_error": 0.065, "cells": 123, "mean_from_the_stack_with_no_layer": -0.246}, "left_out_of_the_mean_because": "the gap was under 0.2 eV", "r2SCAN": {"vacuum_step_hafnia_less_silica_eV": 0.373, "slab_gap_eV": 0.1, "highest_filled_state_shares": {"O": 0.92, "Si": 0.02, "Hf": 0.02, "Ce": 0.02, "Dy": 0.02}, "lowest_empty_state_shares": {"O": 0.04, "Si": 0.0, "Hf": 0.0, "Ce": 0.95, "Dy": 0.0}, "threshold_shift_V": -2.048, "largest_force_left_eV_per_angstrom": 0.074, "dopants": {"Ce": {"effective_coordination_number": 4.13, "oxygen_bond_angstrom": 2.165, "share_of_its_oxygens_on_Si": 0.67, "share_of_its_oxygens_on_Hf": 0.22}, "Dy": {"effective_coordination_number": 5.16, "oxygen_bond_angstrom": 2.26, "share_of_its_oxygens_on_Si": 0.52, "share_of_its_oxygens_on_Hf": 0.52}}, "Si_O_Si_bridges": 39, "oxygens_on_one_Si": 18, "O_O_bonds": 0}, "structure_from_the_learned_potentials": {"cell_angstrom": [10.5, 10.5, 29.0], "elements": "O O O Si O O O Si Si Si O O O O Si O O O O O O O O O O Si Si O O O Si Si O Si O O Si O O O Si Si Si O Si O O Si O O O O O O O O Si O Si O O Si Si O Si O Si Si O Si O O O Hf O O Hf O O Hf O O O Hf O O Hf Hf Hf O O Hf Hf O O O Hf Hf O O O O O O O Hf O Hf Hf Hf O O O O O O O Hf O O Hf O O Hf O Hf O O O Hf Hf O Hf O O O O O O O O Hf Hf O O O Ce Dy O O O O Dy Ce O O O O Dy O O O Dy Dy Dy", "tags": "100111011010110110000010100110101110001000001010011100100010110000110111221221111112122221112211212222122111121212221111221121111111212112222121111111111111111111111", "positions_angstrom": [[7.255, 3.621, 12.008], [8.244, 7.063, 5.069], [1.873, 1.411, 6.888], [0.233, 4.269, 16.045], [2.125, 4.838, 12.347], [2.102, 6.087, 10.061], [1.326, 9.439, 7.158], [8.107, 6.516, 13.652], [10.312, 2.868, 9.49], [7.905, 9.722, 8.365], [9.266, 1.002, 13.019], [9.821, 8.393, 6.348], [7.635, 7.62, 14.75], [6.414, 10.327, 14.71], [4.308, 3.884, 6.278], [1.226, 0.374, 11.901], [3.71, 4.136, 10.407], [9.495, 9.501, 8.694], [7.973, 9.884, 5.154], [5.726, 4.216, 5.554], [7.394, 2.097, 5.422], [3.8, 10.243, 7.383], [7.271, 6.559, 12.243], [7.485, 3.846, 7.471], [7.505, 5.882, 9.368], [7.238, 3.66, 5.858], [0.405, 1.994, 6.638], [0.213, 2.951, 12.451], [5.182, 2.106, 12.635], [1.698, 5.361, 7.624], [4.368, 8.282, 12.352], [2.68, 9.256, 8.005], [1.247, 3.538, 9.952], [1.698, 9.54, 11.029], [9.926, 1.614, 10.435], [7.784, 0.582, 7.484], [1.443, 4.853, 6.094], [3.001, 4.612, 5.583], [2.876, 9.0, 12.002], [8.394, 4.509, 5.08], [8.338, 4.94, 8.329], [3.43, 1.327, 7.278], [1.965, 6.646, 8.564], [0.536, 7.417, 8.621], [6.865, 9.896, 11.247], [4.382, 4.26, 7.882], [9.336, 4.157, 9.367], [0.031, 8.687, 7.75], [7.431, 8.528, 7.326], [2.324, 9.726, 9.536], [9.578, 6.734, 12.93], [8.114, 9.178, 11.982], [0.649, 3.451, 6.001], [0.347, 5.81, 5.291], [7.024, 9.468, 9.663], [4.195, 2.248, 6.191], [9.213, 5.822, 5.606], [9.158, 5.789, 7.233], [2.102, 4.442, 13.949], [9.852, 1.128, 5.758], [5.818, 3.06, 10.024], [10.442, 1.463, 11.995], [8.248, 0.815, 5.93], [3.086, 7.684, 7.945], [8.273, 8.459, 5.911], [10.147, 2.132, 8.033], [2.178, 4.612, 10.773], [4.418, 3.294, 9.219], [3.798, 1.894, 8.75], [6.319, 2.401, 11.528], [4.217, 8.304, 13.964], [9.606, 3.114, 15.972], [9.321, 1.153, 21.655], [5.397, 9.99, 22.356], [5.25, 5.18, 16.758], [4.123, 2.847, 23.553], [5.596, 6.311, 22.043], [3.642, 4.457, 18.588], [9.688, 8.031, 21.197], [2.039, 4.632, 19.805], [1.611, 3.828, 16.781], [7.281, 3.91, 17.703], [8.739, 1.672, 18.723], [3.017, 7.873, 23.3], [6.011, 2.74, 19.835], [1.229, 4.523, 21.86], [5.49, 2.777, 22.013], [7.951, 1.111, 23.191], [0.559, 6.52, 21.843], [3.787, 0.281, 15.353], [3.092, 9.559, 19.46], [8.018, 2.152, 16.81], [2.777, 4.526, 23.162], [3.578, 9.828, 23.748], [9.058, 3.857, 21.379], [5.28, 6.843, 19.719], [0.158, 2.722, 22.12], [7.007, 0.819, 19.494], [6.196, 8.259, 22.845], [7.045, 6.098, 23.54], [3.983, 4.43, 21.517], [6.511, 4.496, 21.636], [7.985, 5.144, 14.481], [8.911, 9.632, 23.153], [1.322, 8.468, 22.39], [6.947, 8.03, 19.255], [1.481, 2.679, 20.181], [5.375, 1.559, 14.57], [5.144, 3.214, 17.91], [8.172, 7.732, 22.714], [7.428, 6.854, 21.013], [9.319, 2.78, 23.672], [0.505, 4.544, 14.456], [1.646, 2.856, 23.725], [1.747, 6.282, 23.604], [1.301, 0.864, 22.184], [6.485, 8.005, 17.32], [3.335, 5.696, 16.789], [0.489, 10.359, 19.794], [3.589, 1.825, 18.173], [10.408, 9.961, 21.591], [4.05, 7.9, 21.641], [5.983, 9.612, 20.227], [2.298, 0.91, 19.364], [6.334, 0.168, 23.931], [10.347, 6.714, 18.247], [1.857, 6.225, 18.242], [10.476, 5.514, 19.893], [2.801, 5.609, 14.869], [3.458, 7.664, 19.424], [2.516, 1.905, 16.131], [1.224, 0.974, 15.008], [8.083, 4.424, 23.038], [8.266, 6.476, 18.516], [6.614, 1.049, 21.626], [1.245, 0.929, 17.644], [4.59, 2.704, 16.025], [6.844, 2.863, 23.521], [9.475, 6.156, 23.05], [4.0, 1.051, 21.677], [4.202, 6.139, 23.562], [9.952, 10.405, 18.038], [2.876, 1.247, 23.324], [6.308, 1.277, 17.663], [8.896, 0.353, 16.354], [7.019, 0.998, 11.178], [9.176, 7.436, 11.03], [2.001, 9.82, 14.138], [8.255, 9.667, 19.1], [4.601, 6.914, 11.568], [10.438, 8.544, 17.632], [2.288, 6.495, 20.651], [8.941, 3.284, 13.7], [8.681, 9.771, 14.39], [0.451, 8.543, 11.039], [5.444, 9.419, 11.814], [7.191, 2.374, 14.951], [10.497, 9.029, 14.297], [7.261, 5.977, 16.523], [9.996, 5.567, 16.682], [3.746, 7.61, 17.25], [2.72, 3.018, 14.312], [7.897, 4.634, 19.755], [6.037, 5.416, 11.002], [5.114, 8.937, 15.852]]}, "structure_after_r2SCAN": {"cell_angstrom": [10.5, 10.5, 29.0], "elements": "O O O Si O O O Si Si Si O O O O Si O O O O O O O O O O Si Si O O O Si Si O Si O O Si O O O Si Si Si O Si O O Si O O O O O O O O Si O Si O O Si Si O Si O Si Si O Si O O O Hf O O Hf O O Hf O O O Hf O O Hf Hf Hf O O Hf Hf O O O Hf Hf O O O O O O O Hf O Hf Hf Hf O O O O O O O Hf O O Hf O O Hf O Hf O O O Hf Hf O Hf O O O O O O O O Hf Hf O O O Ce Dy O O O O Dy Ce O O O O Dy O O O Dy Dy Dy", "tags": "100111011010110110000010100110101110001000001010011100100010110000110111221221111112122221112211212222122111121212221111221121111111212112222121111111111111111111111", "positions_angstrom": [[7.401, 3.686, 11.906], [8.244, 7.063, 5.069], [1.873, 1.411, 6.888], [0.39, 4.486, 15.954], [2.222, 4.959, 12.286], [2.159, 6.108, 10.043], [1.326, 9.439, 7.158], [8.272, 6.618, 13.562], [10.356, 2.894, 9.472], [7.905, 9.722, 8.365], [9.407, 1.107, 12.988], [9.821, 8.393, 6.348], [7.841, 7.756, 14.617], [6.587, 10.472, 14.618], [4.308, 3.884, 6.278], [1.378, 0.461, 11.886], [3.76, 4.132, 10.398], [9.495, 9.501, 8.694], [7.973, 9.884, 5.154], [5.726, 4.216, 5.554], [7.394, 2.097, 5.422], [3.8, 10.243, 7.383], [7.445, 6.649, 12.14], [7.485, 3.846, 7.471], [7.5, 5.897, 9.332], [7.238, 3.66, 5.858], [0.405, 1.994, 6.638], [0.369, 3.044, 12.361], [5.31, 2.217, 12.564], [1.698, 5.361, 7.624], [4.479, 8.356, 12.383], [2.68, 9.256, 8.005], [1.3, 3.584, 9.88], [1.816, 9.614, 11.04], [10.039, 1.631, 10.421], [7.784, 0.582, 7.484], [1.443, 4.853, 6.094], [3.001, 4.612, 5.583], [2.991, 9.053, 11.993], [8.394, 4.509, 5.08], [8.338, 4.94, 8.329], [3.43, 1.327, 7.278], [1.965, 6.646, 8.564], [0.536, 7.417, 8.621], [6.951, 9.961, 11.236], [4.382, 4.26, 7.882], [9.358, 4.171, 9.353], [0.031, 8.687, 7.75], [7.431, 8.528, 7.326], [2.382, 9.769, 9.525], [9.746, 6.794, 12.826], [8.243, 9.267, 11.916], [0.649, 3.451, 6.001], [0.347, 5.81, 5.291], [7.035, 9.469, 9.664], [4.195, 2.248, 6.191], [9.213, 5.822, 5.606], [9.158, 5.789, 7.233], [2.25, 4.63, 13.89], [9.852, 1.128, 5.758], [5.888, 3.085, 9.963], [10.587, 1.538, 11.974], [8.248, 0.815, 5.93], [3.086, 7.684, 7.945], [8.273, 8.459, 5.911], [10.147, 2.132, 8.033], [2.234, 4.626, 10.742], [4.456, 3.289, 9.211], [3.798, 1.894, 8.75], [6.446, 2.47, 11.457], [4.342, 8.441, 13.986], [9.797, 3.302, 15.866], [9.543, 1.449, 21.523], [5.62, 10.285, 22.224], [5.432, 5.443, 16.611], [4.346, 3.143, 23.421], [5.819, 6.606, 21.911], [3.834, 4.734, 18.449], [9.908, 8.333, 21.062], [2.213, 4.912, 19.667], [1.779, 4.059, 16.676], [7.472, 4.158, 17.553], [8.961, 1.934, 18.591], [3.239, 8.168, 23.168], [6.253, 3.038, 19.7], [1.451, 4.819, 21.728], [5.713, 3.073, 21.881], [8.173, 1.406, 23.059], [0.782, 6.815, 21.711], [3.975, 0.486, 15.312], [3.341, 9.846, 19.321], [8.197, 2.383, 16.721], [2.999, 4.822, 23.031], [3.8, 10.123, 23.616], [9.275, 4.147, 21.247], [5.524, 7.128, 19.584], [0.381, 3.017, 21.988], [7.239, 1.088, 19.4], [6.418, 8.554, 22.713], [7.268, 6.393, 23.408], [4.205, 4.726, 21.386], [6.733, 4.791, 21.504], [8.111, 5.26, 14.383], [9.133, 9.927, 23.022], [1.545, 8.764, 22.258], [7.204, 8.304, 19.137], [1.675, 2.966, 20.046], [5.567, 1.725, 14.511], [5.334, 3.48, 17.8], [8.394, 8.028, 22.583], [7.666, 7.13, 20.877], [9.542, 3.076, 23.541], [0.651, 4.738, 14.358], [1.868, 3.152, 23.593], [1.969, 6.577, 23.472], [1.523, 1.16, 22.053], [6.737, 8.275, 17.192], [3.513, 5.934, 16.677], [0.739, 10.62, 19.667], [3.794, 2.107, 18.075], [10.63, 10.256, 21.46], [4.273, 8.196, 21.51], [6.216, 9.889, 20.094], [2.522, 1.186, 19.28], [6.557, 0.463, 23.799], [10.535, 6.96, 18.103], [2.008, 6.448, 18.067], [10.676, 5.812, 19.771], [2.963, 5.818, 14.752], [3.702, 7.952, 19.333], [2.706, 2.114, 16.039], [1.417, 1.13, 14.927], [8.305, 4.719, 22.906], [8.464, 6.728, 18.392], [6.836, 1.344, 21.494], [1.472, 1.191, 17.545], [4.807, 2.933, 15.906], [7.067, 3.158, 23.389], [9.698, 6.452, 22.919], [4.223, 1.346, 21.545], [4.424, 6.434, 23.43], [10.186, 10.66, 17.934], [3.098, 1.542, 23.192], [6.506, 1.506, 17.566], [9.086, 0.574, 16.262], [7.128, 1.055, 11.114], [9.282, 7.555, 10.978], [2.166, 9.919, 14.154], [8.506, 9.941, 19.016], [4.724, 6.976, 11.625], [10.634, 8.798, 17.486], [2.503, 6.785, 20.498], [9.108, 3.413, 13.633], [8.842, 9.918, 14.403], [0.552, 8.637, 11.024], [5.546, 9.494, 11.832], [7.4, 2.499, 14.821], [10.668, 9.129, 14.239], [7.447, 6.204, 16.428], [10.134, 5.784, 16.56], [3.931, 7.848, 17.159], [2.873, 3.207, 14.237], [8.076, 4.907, 19.649], [6.116, 5.462, 11.007], [5.263, 9.162, 15.838]]}, "notes_on_the_results": {"known_limit": "Where our DFT code holds a lanthanide's 4f shell in the core, it uses pslibrary's PAW files with an added f projector. That projector was set by agreement with VASP, so a repeat in VASP isn't wholly independent. "}, "run_times": ["melt and quench of 2 cells with the learned potential PET-MAD, 64 runs (165 atoms): 2,135 to 6,013 s each on 4 vCPUs (AMD EPYC, Intel Xeon).", "r²SCAN relaxation in our DFT code, 128 runs (165 atoms): 300 to 4,334 s each on 16 vCPUs (AMD EPYC, Intel Xeon).", "HSE06 single point in our DFT code, 4 runs (165 atoms): 596 to 1,143 s each on 16 vCPUs (AMD EPYC, Intel Xeon)."]}